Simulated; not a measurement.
{"title": "SiH₂* → SiH* + H*, bridging neighbouring atoms of two dimers in one row (Si and Si) on Si(001)-2×1, strained by −3.0% in its plane", "sort": "decomposition of an adsorbed fragment", "process": "epitaxy on Si from the vapour, or its doping, pretreatment or contamination", "equation": "SiH₂* → SiH* + H*", "surface": "Si(001)-2×1, strained by −3.0% in its plane: rows of dimers, eight to a cell. It is clean but for the reacting site. The site is neighbouring atoms of two dimers in one row (Si and Si), which the group bridges. In the equation, * marks a group on the surface.", "series": [{"series": "decomposition of an adsorbed fragment, as the strain changes (reaction: SiH₂* → SiH* + H*; crystal: Si; face: (001)-2×1; cover of the other sites: none; bridging neighbouring atoms of two dimers in one row (Si and Si))", "what_changes": "the strain", "here": "strained by −3.0% in its plane"}, {"series": "decomposition of an adsorbed fragment, as the site changes (reaction: SiH₂* → SiH* + H*; crystal: Si; face: (001)-2×1; cover of the other sites: none; strain: strained by −3.0% in its plane)", "what_changes": "the site", "here": "bridging neighbouring atoms of two dimers in one row (Si and Si)"}, {"series": "decomposition of an adsorbed fragment, as the crystal changes (reaction: SiH₂* → SiH* + H*; face: (001)-2×1; cover of the other sites: none; site: neighbouring atoms of two dimers in one row, bridged; strain: strained by −3.0% in its plane)", "what_changes": "the crystal", "here": "Si, bridging neighbouring atoms of two dimers in one row (Si and Si)"}], "method": {"slab": "The slab has 7 atomic layers, and was built, before its strain, at the bulk's r²SCAN+rVV10 lattice constants. Its lowest two layers are held, as is the underside's ending of H. The top's reconstruction and cover were chosen, and weren't tested against others. For this record DFT relaxed all but the 64 held atoms of the slab's 147 (Si₁₁₃H₃₄), in a periodic cell of 14.91 by 14.91 Å at 90° (2.22 nm²) that is 25 Å high.", "dft": "Plane-wave PAW DFT in our DFT code, with a cutoff of 510 eV (around which the plane waves fade out), the single k-point (0.25, 0.25), Gaussian smearing of 0.02 eV and a dipole correction. Structures were converged on r²SCAN+rVV10's own forces, to 0.03 eV/Å unless a doubt says otherwise, by our optimiser, in which a learned potential only chooses the next point. Each energy is then a single point with a search for lower electronic states, magnetic ones included. The values in HSE06-D3(BJ), rev-vdW-DF2 and RPBE are such single points on r²SCAN+rVV10's structures, and not those methods' own minima or saddles. RPBE has no dispersion term, so can put a state that dispersion binds, as it does a large adsorbed molecule, far too high.", "search": "Paths were searched with the potential PET-MAD (PET-MAD-S 1.6, learned from r²SCAN without spin), with D3(BJ) added. From 4 choices of reacting atoms it relaxed 100 poses with the bonds half made, tried to climb from 6 of them to saddles, and drove the bonds from 10 other starts, and found 16 paths, repeats included. The choices were of these sorts: the group's H moves to a surface Si atom that is bonded to its site; the group's H moves to a surface Si atom that is three or more bonds from its site. 5 of the lowest paths were then tried in DFT. The record gives one that runs downhill from the gas if there is one, and otherwise the lowest, preferring those without side reactions. Each saddle has a negative curvature in DFT, and was followed down on both sides. A lower path, or another reaction altogether, may exist.", "zero_point_terms": "They are harmonic, from the vibrations of 8 atoms at and around the reacting bonds, with all the others held. Each is for r²SCAN+rVV10's own states, and needn't suit a method whose value is between others.", "warnings": "The optimiser's points go through the program's interface for dynamics, which can warn of a trajectory's energy whenever the search jumps to an unrelated structure. A real change of electronic state at a given structure shows against its single point, and is then listed as a doubt."}, "known_errors": ["This sort of step missed our check against measurements. Against a barrier that we estimated from the measured lifetime of SiH₃ on Si(001) and an assumed prefactor, with zero-point terms added and the lowest of our mechanisms, r²SCAN+rVV10 was 0.34 eV too low (36% of its size). On the same structures the error was 0.34 eV (37%) in HSE06-D3(BJ), 0.53 eV (56%) in rev-vdW-DF2, 0.40 eV (43%) in RPBE.", "In 94 random steps of this kind, a second search with two to four times the tries found a path more than 0.1 eV lower, or one with no barrier, in 6, where barriers averaged 1.0 eV. Six slower ones hadn't ended, and neither search can find a mechanism that wasn't among its routes.", "On our structures, mostly of non-metals, VASP's single points repeated 133 of r²SCAN+rVV10's barriers to 0.008 eV on average (1% of their mean size), and 159 reaction energies to 0.012 eV (1%). A finer k-mesh moved such values by under 0.01 eV on average (under 1%), and by 0.17 eV at most.", "Energies are electronic ones, extrapolated to no smearing, with no zero-point, thermal or entropy terms and no spin–orbit coupling. They hold for this slab and coverage, and the slab's size wasn't varied for this case."], "doubts": ["Some of these results are doubtful; see the notes after them."], "reacting_bonds": {"site_and_mechanism": "the group's H moves to a surface Si atom that is bonded to its site", "bonds_to_form": ["H147–Si12"], "bonds_to_break": ["Si145–H147"]}, "outcome": "One saddle was found on the path.", "values": [{"quantity": "barrier", "definition": "The energy of the saddle less that of the surface before the step. The path itself starts 0.08 eV above the latter, and no barrier between those two was calculated.", "eV": {"r²SCAN+rVV10": 1.03, "HSE06-D3(BJ)": 1.06, "rev-vdW-DF2": 0.75, "RPBE": 0.78}, "agreement": "The slab's 3 methods with dispersion span 0.31 eV, or 30% of r²SCAN+rVV10's value.", "zero_point_term_to_add_eV": {"r²SCAN+rVV10": -0.08}}, {"quantity": "reverse barrier", "definition": "The energy of the saddle less that of the path's end.", "eV": {"r²SCAN+rVV10": 0.95, "HSE06-D3(BJ)": 0.94, "rev-vdW-DF2": 0.64, "RPBE": 0.69}, "agreement": "The slab's 3 methods with dispersion span 0.31 eV, or 33% of r²SCAN+rVV10's value.", "zero_point_term_to_add_eV": {"r²SCAN+rVV10": -0.06}}, {"quantity": "reaction energy", "definition": "The energy of the path's end less that of the surface before the step. It's negative where the step releases energy. The product is the minimum in which this path ends, relaxed again from a start with unpaired spins, and may not be the lowest.", "eV": {"r²SCAN+rVV10": 0.08, "HSE06-D3(BJ)": 0.11, "rev-vdW-DF2": 0.11, "RPBE": 0.09}, "agreement": "The slab's 3 methods with dispersion agree on the sign, and span 0.03 eV. RPBE, without dispersion, has the same sign as r²SCAN+rVV10.", "zero_point_term_to_add_eV": {"r²SCAN+rVV10": -0.03}}, {"quantity": "reaction energy to the lowest product found", "definition": "The same equation's energy, to the lowest product of a separate search over sites and conformers, which a learned potential proposed and DFT relaxed. No path to that product was calculated. This case's series take this value. Its route or site, before it relaxed: the group's H moves to a surface Si atom that is bonded to its site. In it Si12 is bonded to H147, Si28, Si24 and Si11; Si145 is bonded to H146, Si11, Si15 and Si27; H147 is bonded to Si12. Its total moment in r²SCAN+rVV10 is 0.0 μB, unlike that of the path's end.", "eV": {"r²SCAN+rVV10": -0.44, "HSE06-D3(BJ)": -0.42, "rev-vdW-DF2": -0.61, "RPBE": -0.51}, "agreement": "The slab's 3 methods with dispersion agree on the sign, and span 0.19 eV, or 43% of r²SCAN+rVV10's value. RPBE, without dispersion, has the same sign as r²SCAN+rVV10."}], "rate_constants": {"about": "log₁₀ of rates in s⁻¹ over one saddle at one site, by harmonic transition-state theory. Each takes its method's energies, and r²SCAN+rVV10's quantum vibrations of the atoms that the zero-point terms cover, with those under 50 cm⁻¹ raised to that. The spread is that of the methods with dispersion. It isn't the whole error, since tunnelling, other paths, anharmonic motion and the other atoms' entropy are left out. None is given where a barrier is too low for the theory, or from a molecule that the method binds by under 3kT. They haven't been checked against measurements, and aren't rates of growth or etching.", "tables": [{"of": "From the surface before the step over the saddle.", "rates": [{"celsius": 400, "log10_per_second": {"r²SCAN+rVV10": 5.7, "HSE06-D3(BJ)": 5.5, "rev-vdW-DF2": 7.8, "RPBE": 7.5}, "spread_in_decades": 2.3}, {"celsius": 600, "log10_per_second": {"r²SCAN+rVV10": 7.4, "HSE06-D3(BJ)": 7.2, "rev-vdW-DF2": 9.0, "RPBE": 8.8}, "spread_in_decades": 1.8}, {"celsius": 800, "log10_per_second": {"r²SCAN+rVV10": 8.4, "HSE06-D3(BJ)": 8.3, "rev-vdW-DF2": 9.7, "RPBE": 9.6}, "spread_in_decades": 1.4}, {"celsius": 1000, "log10_per_second": {"r²SCAN+rVV10": 9.2, "HSE06-D3(BJ)": 9.1, "rev-vdW-DF2": 10.3, "RPBE": 10.1}, "spread_in_decades": 1.2}]}, {"of": "Backwards from the path's end over the saddle.", "rates": [{"celsius": 400, "log10_per_second": {"r²SCAN+rVV10": 5.9, "HSE06-D3(BJ)": 6.0, "rev-vdW-DF2": 8.2, "RPBE": 7.9}, "spread_in_decades": 2.3}, {"celsius": 600, "log10_per_second": {"r²SCAN+rVV10": 7.5, "HSE06-D3(BJ)": 7.5, "rev-vdW-DF2": 9.3, "RPBE": 9.0}, "spread_in_decades": 1.8}, {"celsius": 800, "log10_per_second": {"r²SCAN+rVV10": 8.4, "HSE06-D3(BJ)": 8.5, "rev-vdW-DF2": 9.9, "RPBE": 9.7}, "spread_in_decades": 1.5}, {"celsius": 1000, "log10_per_second": {"r²SCAN+rVV10": 9.1, "HSE06-D3(BJ)": 9.2, "rev-vdW-DF2": 10.4, "RPBE": 10.2}, "spread_in_decades": 1.3}]}]}, "notes": ["HSE06-D3(BJ)'s values are less sure, since the program warned of the surface before the step, the saddle and the path's end (dispersion reference change)."], "states": {"about": "All of these are r²SCAN+rVV10's, unless a key names another method. An atom's number is its place in the cell, and a bonded neighbour is any atom within about 1.3 times the sum of the covalent radii, which at a saddle can be a mere contact. Energies count from the surface before the step, with any arriving gas far away. An imaginary wavenumber is from DFT's curvature along a direction that the optimiser's model gave, so its size is a lower limit. Stiff vibrations are the harmonic ones above 1300 cm⁻¹, of the atoms around the reacting bonds alone. Bader's charges are left out where their basins were doubtful, and on a slab with covalent bonds between like atoms, where their signs can mislead. Löwdin's are on another scale, and are too positive by the electrons that their orbitals miss, as their mean shows. Atoms' moments are Hirshfeld's. A slab's gap and edges are those of the whole thin slab at its k-points, surface states and underside included, so they aren't the material's own. Those points omit Γ, so they can overstate even the slab's gap, and serve only to compare states. The dipole is the whole cell's, and is positive where its positive end is on top.", "in_order": [{"state": "the surface before the step", "is": "a minimum", "energy_eV": 0.0, "lengths_Å": {"H147–Si12": 4.56, "Si145–H147": 1.49}, "stiff_vibrations_per_cm": [2155, 2180], "bonded_neighbours_Å": {"Si12": "Si28 2.31, Si24 2.32, Si11 2.38", "Si145": "H147 1.49, H146 1.49, Si11 2.39, Si15 2.40", "H147": "Si145 1.49"}, "loewdin_charges_e": {"Si12": 0.05, "Si145": 0.36, "H147": -0.05, "mean of all atoms": 0.04}, "moments_muB": {"cell": 0.0, "Si12": 0.57, "Si16": -0.56}, "gap_eV": {"r²SCAN+rVV10": 0.79, "HSE06-D3(BJ)": 1.16}, "band_edges_from_the_vacuum_eV": {"r²SCAN+rVV10": {"highest_filled": -5.2, "lowest_empty": -4.41}, "HSE06-D3(BJ)": {"highest_filled": -5.35, "lowest_empty": -4.2}}, "dipole_e_Å": -0.11}, {"state": "the path's start", "is": "a minimum", "energy_eV": 0.08, "lengths_Å": {"H147–Si12": 4.75, "Si145–H147": 1.49}}, {"state": "the saddle", "is": "a saddle", "energy_eV": 1.03, "lengths_Å": {"H147–Si12": 1.71, "Si145–H147": 1.79}, "angles_deg": {"Si145–H147–Si12": 106}, "imaginary_wavenumber_per_cm": 219, "stiff_vibrations_per_cm": [1333, 2118], "bonded_neighbours_Å": {"Si12": "H147 1.71, Si28 2.31, Si11 2.36, Si24 2.39, Si145 2.79", "Si145": "H146 1.50, H147 1.79, Si11 2.32, Si15 2.46, Si12 2.79", "H147": "Si12 1.71, Si145 1.79"}, "loewdin_charges_e": {"Si12": 0.23, "Si145": 0.42, "H147": -0.06, "mean of all atoms": 0.04}, "gap_eV": {"r²SCAN+rVV10": 0.86, "HSE06-D3(BJ)": 1.26}, "dipole_e_Å": -0.05}, {"state": "the path's end", "is": "a minimum", "energy_eV": 0.08, "lengths_Å": {"H147–Si12": 1.49, "Si145–H147": 4.21}, "stiff_vibrations_per_cm": [2128, 2165], "bonded_neighbours_Å": {"Si12": "H147 1.49, Si28 2.32, Si24 2.33, Si11 2.40", "Si145": "H146 1.50, Si11 2.36, Si15 2.36", "H147": "Si12 1.49"}, "loewdin_charges_e": {"Si12": 0.17, "Si145": 0.21, "H147": -0.04, "mean of all atoms": 0.04}, "moments_muB": {"cell": 2.0, "Si145": 0.64, "Si16": 0.62}, "gap_eV": {"r²SCAN+rVV10": 0.88, "HSE06-D3(BJ)": 1.25}, "dipole_e_Å": -0.12}]}, "structures": {"about": "Positions in Å of the reacting groups and the atoms that hold them, with the vacuum along +z. The slab is periodic in its plane, so two bonded atoms may be printed a cell apart. The minima and saddles are r²SCAN+rVV10's.", "the path's start": "Si11 8.06 7.64 15.20; Si12 10.36 7.50 14.67; Si15 8.22 10.99 15.19; Si24 11.11 5.45 14.01; Si28 11.14 9.49 13.90; Si145 7.32 9.37 16.69; H146 5.83 9.30 16.57; H147 7.67 9.30 18.14", "the saddle": "Si11 7.95 7.53 14.99; Si12 10.31 7.64 14.95; Si15 8.47 10.91 15.18; Si24 11.05 5.53 14.09; Si28 11.09 9.50 13.81; Si145 8.59 8.97 16.70; H146 8.66 8.76 18.18; H147 10.27 8.39 16.48", "the path's end": "Si11 8.13 7.66 15.20; Si12 10.53 7.48 15.19; Si15 8.06 11.02 15.18; Si24 11.05 5.54 14.01; Si28 11.13 9.31 13.89; Si145 7.28 9.33 16.63; H146 7.34 9.33 18.12; H147 11.09 7.54 16.57"}, "notes_on_the_results": {"doubts": ["A further relaxation, which began with an unpaired electron on each lone dangling bond, lowered the surface before the step by 0.24 eV and the path's end by 0.24 eV in r²SCAN+rVV10, and the values use that form. The way to it wasn't calculated, and any other state with two such bonds may be too high by about as much.", "The program warned of the lowest product in HSE06-D3(BJ) (dispersion reference change).", "The total spin changes between the saddle and the path's end. The crossing between the spin states wasn't calculated, and may lie higher or slow the step.", "The program warned of the electronic state or energy of the path's end (misaligned moment, uncompensated moments)."]}, "run_times": ["relaxations with the learned potential PET-MAD and D3(BJ) (147 atoms): 77 s on 8 vCPUs (AMD EPYC).", "r²SCAN+rVV10 relaxation in our DFT code, with the learned potential PET-MAD choosing the steps, 10 runs (147 to 149 atoms): 60 to 1,571 s each on 16 vCPUs (AMD EPYC, Intel Xeon).", "r²SCAN+rVV10 single point in our DFT code, with a search for lower electronic states, 11 runs (147 atoms): 119 to 394 s each on 16 vCPUs (AMD EPYC, Intel Xeon).", "search for the step's paths with the learned potential PET-MAD and D3(BJ) (147 atoms): 1,101 s on 16 vCPUs (AMD EPYC).", "r²SCAN+rVV10 search for saddles and their ends in our DFT code, with the learned potential PET-MAD choosing the steps (147 atoms): 1,427 s on 16 vCPUs (AMD EPYC).", "rev-vdW-DF2 single point in our DFT code, with a search for lower electronic states, 2 runs (147 atoms): 116 to 260 s each on 16 vCPUs (Intel Xeon).", "RPBE single point in our DFT code, with a search for lower electronic states, 2 runs (147 atoms): 71 to 293 s each on 16 vCPUs (AMD EPYC, Intel Xeon).", "HSE06-D3(BJ) single point in our DFT code, with a search for lower electronic states, 2 runs (147 atoms): 977 to 1,291 s each on 16 vCPUs (AMD EPYC 9755, Intel Xeon).", "rev-vdW-DF2 single points on 2 structures in our DFT code, with a search for lower electronic states (147 atoms): 190 s on 16 vCPUs (AMD EPYC).", "RPBE single points on 2 structures in our DFT code, with a search for lower electronic states (147 atoms): 435 s on 16 vCPUs (AMD EPYC 9755).", "HSE06-D3(BJ) single points on 2 structures in our DFT code, with a search for lower electronic states (147 atoms): 1,201 s on 16 vCPUs (AMD EPYC).", "r²SCAN+rVV10 force constants by finite differences in our DFT code, 3 runs (147 atoms): 695 to 3,536 s each on 16 vCPUs (AMD EPYC, Intel Xeon).", "search for the lowest product with the learned potential PET-MAD and D3(BJ) (147 atoms): 482 s on 16 vCPUs (AMD EPYC)."]}